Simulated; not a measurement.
{"formula": "NaCrF6", "space_group": "Pnma", "property": "surface energy and band edges", "of": {"face": "(0 0 1)", "termination": "F, with 2 F at 1.13 Å and Cr at 1.65 Å beneath it as cut"}, "method": {"name": "r²SCAN+U (U = 1 eV on Cr) on a slab", "program": "dft", "known_error": "Magnets with a gap are untested, and on ten faces of other crystals ionisation energies were on average 0.8 eV too low in r²SCAN and 0.4 eV off in HSE06, and up to 1.7 and 1.1 too low. No slab in those tests had a U."}, "notes": ["The slab was started in the crystal's magnetic order, and no other was tried at the face.", "The band edges are the crystal's own, and leave out the face's states in the gap.", "The moments are sizes, for each element's outermost atoms, however deep those lie. Each is within a sphere whose radius is about 0.4 of its atom's shortest bond, so a change in that bond at the face changes the value by that alone.", "The cut isn't flat, but goes round some atoms.", "The cut breaks 10.9 Na–F (2.35 to 2.46 Å) bonds per nm², for the two new faces together.", "In the slab's middle, the orbitals that have a U started from the crystal's own filling. Near its faces they went on from a thinner slab's, which had started from that too. The free atoms were slightly shaken. The outer ions' other fillings weren't searched, and one may lie lower.", "The slab is bare and stoichiometric. A learned potential (PET-OMat) chose its cut and starting positions, from which r²SCAN+U relaxed it, with its middle held. A reconstruction may have been missed.", "The remaining notes are on the crystal's structure and ground state.", "In our tests on five chlorides and bromides, the gap in r²SCAN with a U was up to 1.5 eV too narrow. We have tested no fluoride, whose gap may be several eV too narrow.", "r²SCAN+U can choose the wrong magnetic order, or give one to a crystal that really has none."], "caution": "The crystal's structure or ground state is in some doubt; see the notes after the results.", "values": {"surface_energy_J_per_m2": 0.16, "ionisation_energy_eV": 9.24, "electron_affinity_eV": 8.34, "gap_at_face_eV": 0.3, "filled_surface_states_above_valence_top_eV": 0.6, "tensile_surface_stress_averaged_over_directions_N_per_m": 0.1, "outer_atoms_move_out_from_slab_middle_A": {"F": -0.03}, "moment_within_spheres_of_topmost_atoms_μB": {"Cr": 0.84}, "their_moment_within_spheres_in_the_crystal_μB": {"Cr": 0.85}}, "structure": {"cell": {"a": 9.417, "b": 5.836, "c": 7.603}, "sites": [["Na", "4c", 0.0028, 0.25, 0.1651], ["Cr", "4c", 0.23, 0.25, 0.6169], ["F", "4c", 0.1653, 0.25, 0.4003], ["F", "4c", 0.305, 0.25, 0.8217], ["F", "8d", 0.1072, 0.0339, 0.6749], ["F", "8d", 0.1419, 0.5365, 0.0494]], "relaxed_in": "r²SCAN+U (U = 1 eV on Cr)", "starting_structure": "a calculated one from the Materials Project", "slab": {"atoms": 96, "thickness_A": 22.8, "surface_cell": {"a": 5.84, "b": 9.42, "gamma": 90.0}}}, "ground_state": {"method": "r²SCAN+U", "program": "dft", "energy_above_hull_meV_per_atom": 0, "magnetic_order": "ferromagnetic", "kind_of_order_is_decided_in_this_method": false}, "notes_on_the_results": {"notes": ["A calculation of the band edges in HSE06 failed.", "The remaining notes are on the crystal's structure and ground state.", "The magnetic order is undecided, since the lowest states are too close to rank with confidence.", "The gap depends on the order: in r²SCAN+U and on the same k-points, another state, with opposed spins and no net moment, has a gap that is 0.13 eV wider."]}, "run_times": {"this_property": ["The learned potential PET-OMat, first guess at the structure, which DFT may not use (32 atoms): 13 s on 4 vCPUs (AMD EPYC).", "The learned potential PET-OMat, screening and relaxations of candidate slabs, 4 runs: from 4.9 min (at most 96 atoms, 1 face) to 12 min (at most 96 atoms, 10 faces) on 16 vCPUs (AMD EPYC), summing to 28 min.", "r²SCAN+U relaxation in a fixed cell, 12 runs (spin-polarised): from 1.7 min (32 atoms, 75 k-points, 5 steps) to 37 min (96 atoms, 8 k-points, cell with vacuum, 15 steps) on 16 vCPUs (AMD EPYC), summing to 97 min.", "r²SCAN+U single point, 15 runs (spin-polarised): from 17 s (32 atoms, 90 k-points) to 14 min (96 atoms, 30 k-points, cell with vacuum) on 16 vCPUs, summing to 34 min.", "r²SCAN+U single point with band energies, 4 runs (spin-polarised): from 12 s (32 atoms, 54 k-points, bands at 1 k-point) to 6.8 min (96 atoms, 15 k-points, bands at 22 k-points, cell with vacuum) on 16 vCPUs (AMD EPYC), summing to 18 min.", "r²SCAN+U single point with band energies (32 atoms, 24 k-points, bands at 1 k-point, spin-polarised): 62 s on 4 vCPUs (Intel Xeon).", "HSE06 single point with band energies (32 atoms, 24 k-points, bands at 3 k-points, spin-polarised): 59 s on 16 vCPUs (AMD EPYC).", "HSE06 single point, with its SCF unconverged, 3 runs (64 atoms, 6 k-points, spin-polarised, cell with vacuum): 9.9 to 14 min each on 16 vCPUs (AMD EPYC), summing to 34 min.", "HSE06 single point, unfinished, 3 runs (64 atoms, 6 k-points, spin-polarised, cell with vacuum): 6.7 h each on 16 vCPUs (AMD EPYC), summing to 20 h.", "Together these used 376 vCPU-hours.", "These runs were for 5 cuts of its faces together."]}}